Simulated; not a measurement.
{"molecule": "VMe4", "what": "The cross section and rate for the ionisation of tetramethylvanadium by electrons, with its polarisability, in the gas", "formula": "C4H12V", "ligands": {"Me": "methyl"}, "about": "Each species is calculated as one molecule in vacuum, in its lowest form found. Molecules are chosen to fill series, and some have never been made.", "series": ["The ions of MMe4, in the gas", "The ions of VX4, in the gas", "The ions of VMeₙ, in the gas"], "method": {"structure": "The lowest form found of the neutral, a doublet, from starts that the learned potential OrbMol-v2 proposed. It was relaxed in ωB97X-D3(BJ), in PySCF.", "cross_section": "The binary-encounter-Bethe (BEB) model of Kim and Rudd (Phys. Rev. A 50, 3954), a formula with no fitted constant, on the binding and kinetic energies of Hartree–Fock orbitals from PySCF 2.15.1. Those are in def2-TZVP. The level with the largest share (70%) of the orbital that ωB97X-D3(BJ)'s ion lacks is moved to ωB97M-V's vertical ionisation energy, as is any that lies above that, and the others keep Hartree–Fock's energies, which are often too deep. The rates depend strongly on those levels, so they're rougher than the peak. It's the total over all the ions that a collision gives, but leaves out excitation followed by autoionisation. Orbitals of like energies are listed together. Atoms beyond Ne have that basis uncontracted, and SBKJC core potentials, after Huo and Kim (Chem. Phys. Lett. 319, 576). Ionisation from those cores is left out.", "on_G₀W₀'s_levels": "The same sum, on ωB97X-D3(BJ)'s orbitals in that basis, with their binding energies from PySCF's G₀W₀ (density-fitted, by analytic continuation), and with no level moved. Each estimates a band of the photoelectron spectrum, without spin–orbit coupling, though beyond about 20 eV a real band often breaks up into satellites. Levels that DFT puts deeper than 40 eV only keep DFT's energies, and are marked so. A level's make-up is Löwdin's, in the free atoms' orbitals. Each spin has levels of its own, which only roughly stand for the ion's multiplets.", "dipole_and_polarisability": "ωB97M-V without its VV10 term, in PySCF, with all electrons in x2c-TZVPPall and diffuse functions. The polarisability is the electronic part alone, from the dipole in small static fields."}, "checks_against_measurements": ["On 1 measured peak cross section of a transition metal's compound, BEB on Hartree–Fock's levels is off by 0.30 Å² (2.0%), but that is too few to judge. BEB on G₀W₀'s levels is off by 9.7%.", "The rates, and the cross sections away from the peak, aren't checked.", "On 23 measured first photoelectron bands of transition metals' compounds (mostly closed shells), G₀W₀ is off by a mean of 0.25 eV (2.6%) and at most 0.7 eV, which passes the limit of 5% that was set beforehand. Their deeper levels aren't checked.", "On 16 measured polarisabilities (of hydrides, halides, three metallocenes and OsO4), ωB97M-V is off by a mean of 0.31 Å³ (3.6%), which passes the limit of 6% that was set beforehand, as do its trends. It had no case like this one, so this counts as unchecked."], "vertical_ionisation_energy_eV": {"ωB97M-V": 7.43, "PBE0-D3(BJ)": 7.34, "r²SCAN-D4": 7.03, "B2GP-PLYP-D3(BJ)": 7.0, "CCSD(T)": 7.23}, "Hartree–Fock_orbitals_[binding_eV,kinetic_eV,electrons]": [[10.4, 45.7, 1], [11.0, 42.7, 3], [11.2, 26.3, 1], [11.4, 59.4, 2], [12.0, 27.5, 1], [13.1, 88.9, 1, "moved to the ionisation energy"], [14.4, 26.2, 6], [15.0, 24.6, 9], [16.1, 73.1, 1], [24.7, 33.8, 7], [25.2, 32.0, 1], [54.6, 74.8, 2], [56.2, 75.3, 1], [57.9, 75.4, 1], [59.4, 75.5, 2], [88.3, 41.4, 1], [91.4, 41.5, 1], [304.5, 435.9, 8]], "BEB_cross_section_Å²": {"8 eV": 0.0344, "10 eV": 0.163, "12 eV": 0.572, "15 eV": 1.89, "20 eV": 5.68, "30 eV": 10.8, "50 eV": 15.0, "70 eV": 15.9, "100 eV": 15.5, "200 eV": 12.4, "500 eV": 7.3, "1000 eV": 4.44}, "its_peak": {"eV": 74, "Å²": 15.9}, "BEB_rate_coefficient_for_Maxwellian_electrons_m³_per_s": {"kT = 2 eV": {"value": 3.9e-16, "with_the_methods'_highest_and_lowest_ionisation_energies": [3.9e-16, 4.5e-16]}, "kT = 3 eV": {"value": 3.1e-15, "with_the_methods'_highest_and_lowest_ionisation_energies": [3.1e-15, 3.2e-15]}, "kT = 5 eV": {"value": 2e-14, "with_the_methods'_highest_and_lowest_ionisation_energies": [2e-14, 2.1e-14]}, "kT = 10 eV": {"value": 1.1e-13, "with_the_methods'_highest_and_lowest_ionisation_energies": [1.1e-13, 1.1e-13]}}, "on_G₀W₀'s_levels": {"G₀W₀_levels_[binding_eV,kinetic_eV,electrons,make-up]": [[7.9, 122.4, 1, "85% V 3d"], [9.7, 52.1, 4, "64% C 2p, 27% V 3d"], [9.9, 60.7, 2, "55% C 2p, 37% V 3d"], [10.5, 27.6, 2, "78% C 2p"], [13.5, 26.8, 6, "58% C 2p, 40% H 1s"], [14.0, 25.5, 9, "57% C 2p, 37% H 1s"], [14.0, 31.8, 1, "52% C 2p, 32% H 1s"], [21.5, 34.5, 8, "52% C 2s, 41% H 1s"], [47.6, 73.9, 2, "98% V 3p", "DFT's"], [49.2, 74.4, 4, "98% V 3p", "DFT's"], [76.3, 40.9, 2, "95% V 3s", "DFT's"], [278.7, 435.5, 8, "99% C 1s", "DFT's"]], "BEB_cross_section_Å²": {"8 eV": 0.00527, "10 eV": 0.162, "12 eV": 1.04, "15 eV": 3.02, "20 eV": 7.26, "30 eV": 13.0, "50 eV": 17.3, "70 eV": 18.1, "100 eV": 17.6, "200 eV": 13.9, "500 eV": 8.14, "1000 eV": 4.94}, "its_peak": {"eV": 72, "Å²": 18.1}, "BEB_rate_coefficient_for_Maxwellian_electrons_m³_per_s": {"kT = 2 eV": 5.5e-16, "kT = 3 eV": 4.2e-15, "kT = 5 eV": 2.6e-14, "kT = 10 eV": 1.3e-13}, "agreement": "Its first level, at 7.86 eV, is 6% above ωB97M-V's vertical ionisation energy. Its peak is 14% above that on Hartree–Fock's levels, and its rate at kT = 3 eV is 39% above theirs."}, "in_ωB97M-V": {"dipole_moment_D": 0.0, "mean_polarisability_Å³": 14.5}, "atoms_in_ωB97X-D3(BJ)_Å": "V 0.000 0.000 0.000; C 0.174 1.348 -1.475; H 0.308 0.882 -2.467; H 1.096 1.906 -1.218; H -0.670 2.056 -1.510; C -0.123 0.887 1.794; H -1.017 1.535 1.710; H -0.283 0.170 2.617; H 0.752 1.520 2.020; C -1.661 -1.043 -0.419; H -1.731 -1.777 0.408; H -1.593 -1.592 -1.373; H -2.571 -0.419 -0.416; C 1.610 -1.192 0.100; H 1.511 -1.983 0.862; H 2.547 -0.633 0.266; H 1.652 -1.666 -0.900", "run_times": ["ωB97X-D3(BJ) relaxations of a neutral species, with its vibrations, and its single points in four functionals and with spin–orbit coupling, and its ions at that structure, its Hartree–Fock orbitals and its dipole in small fields, in PySCF (17 atoms): 686 s on 8 vCPUs (AMD EPYC).", "ωB97X-D3(BJ) single points of a neutral and its cation, with the neutral's Hartree–Fock orbitals and G0W0 levels, in PySCF (17 atoms): 208 s on 4 vCPUs (AMD EPYC)."]}